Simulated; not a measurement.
{"formula": "Mg5Rh6Ge", "space_group": "Immm", "property": "Bader charges", "method": {"name": "r²SCAN, with Bader's analysis of the density", "program": "our DFT code", "known_error": "In our tests on over 100 crystals, our DFT code's and VASP's mean charges of an element differed by 0.01 e in the median, and by about 0.3 e at most, in perchlorates, where our DFT code's match a calculation with all the electrons."}, "notes": ["Sites are numbered by element in the order of the structure's list, and are given only where an element's atoms differ by 0.05 e or more.", "A Bader charge is not an oxidation state: in a salt it's usually smaller, and in an alloy it also counts how the atoms share the space.", "Our own script averages the atoms' charges, and gives any maximum of the density on a bond between two like atoms of a non-metal or metalloid to those atoms.", "Electrons between the atoms, as in an electride, count as an atom's unless the density has a maximum there."], "structure": {"cell": {"a": 4.336, "b": 6.152, "c": 12.989}, "sites": [["Mg", "2a", 0, 0, 0], ["Mg", "4i", 0, 0, 0.3261], ["Mg", "4j", 0.5, 0, 0.1649], ["Rh", "4h", 0, 0.2333, 0.5], ["Rh", "8l", 0, 0.2586, 0.1608], ["Ge", "2d", 0.5, 0, 0.5]], "relaxed_in": "r²SCAN", "starting_structure": "a calculated one from the Alexandria database"}, "values": {"mean_charges_e": {"Mg": 1.59, "Rh": -1.37, "Ge": 0.29}, "charges_of_unlike_sites_e": {"Rh1": -1.17, "Rh2": -1.47}, "mean_basin_volumes_Å3": {"Mg": 5.1, "Rh": 22.4, "Ge": 13.3}}, "ground_state": {"method": "r²SCAN", "program": "our DFT code", "energy_above_hull_meV_per_atom": 0, "magnetic_order": "none"}, "run_times": {"this_property": ["Our DFT code, r²SCAN single point with Bader charges (12 atoms, 540 k-points): 12 s on 16 vCPUs (AMD EPYC)."]}}